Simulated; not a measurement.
{"formula": "RbKSiS3", "space_group": "C2/m", "property": "spin–orbit splittings at the band edges", "method": {"name": "r²SCAN with spin–orbit coupling", "program": "dft", "known_error": "In our tests on 11 semiconductors with no atom heavier than tellurium, r²SCAN's split-off energies were typically 5% under the measured ones (in Carrier and Wei, arXiv:cond-mat/0403409), while its gaps are usually too narrow, and its spin splittings have had only one test against measurement (Sakano et al., arXiv:1205.3005)."}, "notes": ["The bands, and so the gap, were made self-consistent with spin–orbit coupling, with no atom moved.", "The crystal has an inversion, which with time reversal keeps every level twofold, so no band's spins are split.", "Coordinates of k are in the reciprocal axes of the conventional cell.", "The remaining notes are on the crystal's structure and ground state.", "The gap in r²SCAN+rVV10 is typically 20 to 30% too narrow, by our tests."], "structure": {"cell": {"a": 13.036, "b": 6.716, "c": 9.427, "beta": 126.4}, "sites": [["Rb", "4i", 0.1968, 0, 0.8144], ["K", "4i", 0.4187, 0, 0.6372], ["Si", "4i", 0.1199, 0, 0.1841], ["S", "4g", 0, 0.241, 0], ["S", "4i", 0.117, 0, 0.4011], ["S", "4i", 0.2977, 0, 0.2332]], "relaxed_in": "r²SCAN+rVV10", "starting_structure": "a calculated one from the Open Quantum Materials Database"}, "values": {"r²SCAN_gap_without_the_coupling_eV": 3.18, "r²SCAN_gap_with_the_coupling_eV": 3.18, "valence_top_at": "Γ", "conduction_bottom_at": "zone-boundary point k = (1, 0, −0.5)", "valence_spin_splitting_meV": 0, "valence_spin_splitting_coefficient_α_eV_Å": 0, "conduction_spin_splitting_meV": 0, "conduction_spin_splitting_coefficient_α_eV_Å": 0}, "ground_state": {"method": "r²SCAN+rVV10", "program": "dft", "energy_above_hull_meV_per_atom": 0, "magnetic_order": "none"}, "notes_on_the_results": {"notes": ["Without the coupling, neither edge is a threefold level that lies clear of the other bands, so no split-off energy is given.", "The remaining notes are on the crystal's structure and ground state.", "The crystal's relaxation began in space group P-1 with 12 atoms in the primitive cell, and ended within 0.03 Å of the higher symmetry of space group C2/m."]}, "run_times": {"this_property": ["r²SCAN single point (12 atoms, 40 k-points): 6 s on 4 vCPUs (AMD EPYC).", "r²SCAN single point (12 atoms, 120 k-points): 4 s on 16 vCPUs (AMD EPYC).", "r²SCAN single point with band energies (12 atoms, 40 k-points, bands at 125 k-points): 10 s on 16 vCPUs (Intel Xeon).", "r²SCAN single point with band energies (12 atoms, 40 k-points, bands at 14 k-points): 7 s on 4 vCPUs (AMD EPYC).", "r²SCAN+SOC single point with band energies (12 atoms, 40 k-points, with a search for the band edges over many further k-points): 7 s on 16 vCPUs (AMD EPYC).", "Together these used 6.5 vCPU-minutes."]}}